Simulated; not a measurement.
{"formula": "AuGaSe2", "space_group": "P4_2/m", "property": "spin–orbit splittings at the band edges", "method": {"name": "r²SCAN with spin–orbit coupling", "program": "dft", "known_error": "In our tests on 11 semiconductors with no atom heavier than tellurium, r²SCAN's split-off energies were typically 5% under the measured ones (in Carrier and Wei, arXiv:cond-mat/0403409), while its gaps are usually too narrow, and its spin splittings have had only one test against measurement (Sakano et al., arXiv:1205.3005)."}, "notes": ["The bands, and so the gap, were made self-consistent with spin–orbit coupling, with no atom moved.", "The crystal has an inversion, which with time reversal keeps every level twofold, so no band's spins are split.", "The remaining notes are on the crystal's structure and ground state.", "The gap in r²SCAN+rVV10 is typically 20 to 30% too narrow, by our tests."], "caution": "The crystal's structure or ground state is in some doubt; see the notes after the results.", "structure": {"cell": {"a": 5.976, "c": 6.378}, "sites": [["Au", "2c", 0, 0.5, 0], ["Ga", "2e", 0, 0, 0.25], ["Se", "4j", 0.252, 0.1824, 0]], "relaxed_in": "r²SCAN+rVV10", "starting_structure": "a calculated one from the Open Quantum Materials Database"}, "values": {"r²SCAN_gap_without_the_coupling_eV": 2.18, "r²SCAN_gap_with_the_coupling_eV": 2.09, "valence_top_at": "R", "conduction_bottom_at": "Γ", "valence_spin_splitting_meV": 0, "valence_spin_splitting_coefficient_α_eV_Å": 0, "conduction_spin_splitting_meV": 0, "conduction_spin_splitting_coefficient_α_eV_Å": 0}, "ground_state": {"method": "r²SCAN+rVV10", "program": "dft", "energy_above_hull_meV_per_atom": 81, "magnetic_order": "none"}, "notes_on_the_results": {"notes": ["Without the coupling, neither edge is a threefold level that lies clear of the other bands, so no split-off energy is given.", "The remaining notes are on the crystal's structure and ground state.", "Learned potentials relaxed some other structures of this formula and put them higher, and DFT didn't calculate them, so one may still be lower."]}, "run_times": {"this_property": ["r²SCAN single point, 2 runs (8 atoms): 8 s (36 k-points) and 14 s (200 k-points) on 4 vCPUs (AMD EPYC).", "r²SCAN single point with band energies, 4 runs (8 atoms, 36 k-points): from 9 s (bands at 15 k-points) to 13 s (bands at 33 k-points) on 4 vCPUs (AMD EPYC), summing to 42 s.", "r²SCAN+SOC single point with band energies (8 atoms, 36 k-points, with a search for the band edges over many further k-points): 10 s on 16 vCPUs (AMD EPYC).", "Together these used 6.9 vCPU-minutes."]}}